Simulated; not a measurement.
{"formula": "Sc3Co2Si3", "space_group": "Cmcm", "property": "surface energy and work function", "of": {"face": "(0 0 1)", "terminations": ["Sc, with Co at 0.36 Å beneath it as cut", "ScSi, with Sc at 1.77 Å beneath it as cut"]}, "method": {"name": "r²SCAN on a slab", "program": "dft", "known_error": "In our r²SCAN tests on four faces of Fe and Ni, work functions were 0.25 to 1.0 eV too low, and Fe's mean surface energy matched measurement; other magnets' are untested."}, "notes": ["The slab was started in the crystal's magnetic order, and no other was tried at the face.", "The surface stress is rough: in our test on one face of a metal, it went from 0.8 to 1.9 N/m with the mesh and the thickness.", "The moments are sizes, for each element's outermost atoms, however deep those lie. Each is within a sphere whose radius is about 0.4 of its atom's shortest bond, so a change in that bond at the face changes the value by that alone.", "The cut breaks 20.7 Sc–Sc (3.26 to 3.55 Å), 15.5 Sc–Si (2.71 to 2.78 Å), 10.3 Sc–Co (2.99 Å) and 5.2 Co–Si (2.44 Å) bonds per nm², for the two new faces together.", "The slab's two sides differ, so its energy and stress are their means, and any pair of numbers is in the order of the terminations.", "The slab is bare and stoichiometric. A learned potential (PET-OMat) chose its cut and starting positions, from which r²SCAN relaxed it, with its middle held. A reconstruction may have been missed, and no other thickness was tried.", "The remaining notes are on the crystal's structure and ground state.", "r²SCAN puts the magnetic metals Cr, Fe and Co too low in energy beside many of their compounds, so one that has been made can seem unstable, most of all where that element is among its competing phases.", "r²SCAN can give a metal moments that are too large, or that the real one lacks, and can choose the wrong order."], "caution": "The crystal's structure or ground state is in some doubt; see the notes after the results.", "values": {"mean_surface_energy_J_per_m2": 1.63, "work_function_eV": [3.24, 3.53], "mean_tensile_surface_stress_averaged_over_directions_N_per_m": 1.4, "outer_atoms_move_out_from_slab_middle_A": [{"Sc": -0.08}, {"Sc": 0.03, "Si": -0.08}], "moment_within_spheres_of_topmost_atoms_μB": [{"Co": 0.13}, {"Co": 0.8}], "their_moment_within_spheres_in_the_crystal_μB": [{"Co": 0.85}, {"Co": 0.85}]}, "structure": {"cell": {"a": 3.945, "b": 9.818, "c": 12.856}, "sites": [["Sc", "4c", 0, 0.14, 0.25], ["Sc", "8f", 0, 0.4189, 0.1121], ["Co", "8f", 0, 0.2874, 0.5843], ["Si", "4c", 0, 0.8347, 0.25], ["Si", "8f", 0, 0.1153, 0.0404]], "relaxed_in": "r²SCAN", "starting_structure": "a calculated one from the Materials Project", "slab": {"atoms": 32, "thickness_A": 12.9, "surface_cell": {"a": 3.95, "b": 9.82, "gamma": 90.0}}}, "ground_state": {"method": "r²SCAN", "program": "dft", "energy_above_hull_meV_per_atom": 5, "magnetic_order": "antiferromagnetic", "kind_of_order_is_decided_in_this_method": false}, "notes_on_the_results": {"notes": ["The remaining notes are on the crystal's structure and ground state.", "The magnetic order is undecided, since the lowest states are too close to rank with confidence."]}, "run_times": {"this_property": ["The learned potential PET-OMat, first guess at the structure, which DFT may not use (32 atoms): 10 s on 4 vCPUs (AMD EPYC).", "The learned potential PET-OMat, screening and relaxations of candidate slabs, 4 runs: from 68 s (at most 96 atoms, 1 face) to 2.0 min (at most 141 atoms, 3 faces) on 16 vCPUs, summing to 6.2 min.", "r²SCAN relaxation in a fixed cell, 3 runs (spin-polarised, cell with vacuum): from 88 s (32 atoms, 40 k-points, 5 steps) to 7.0 min (96 atoms, 12 k-points, 7 steps) on 16 vCPUs (AMD EPYC), summing to 12 min.", "r²SCAN single point, 6 runs (spin-polarised): from 84 s (32 atoms, 510 k-points) to 5.6 min (96 atoms, 30 k-points, cell with vacuum) on 16 vCPUs (AMD EPYC), summing to 17 min.", "Together these used 9.2 vCPU-hours.", "These runs were for 3 cuts of its faces together."]}}